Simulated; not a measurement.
{"film": "amorphous In–Ga–Zn oxide (In:Ga:Zn = 4:1:1)", "defect": "an oxygen vacancy", "method": "Plane-wave PAW DFT in VASP 6.6.1, with the potentials In_d, Ga_d_GW, Zn, O and H, at 450 eV, in a periodic amorphous cell of about 72 metal atoms, made self-consistent at the one k-point (¼, ¼, ¼). Each run begins with a rough one in PBEsol, which in a charged cell gives a BRMIX warning, as it starts from neutral atoms. Every run is a single point at a structure that r²SCAN relaxed in our DFT code, in a cell that a learned potential had quenched. A defect's structure is a minimum from a search about one site. It needn't be the lowest there, nor its charge the stable one. The cell has one defect for about 100 O, and a uniform background cancels any charge. Its O are matched to the perfect film's by the least movement, which also names any vacant site, and a distance from the defect is from the nearest of that site and its H. The O K edge is the absorption of X-rays by one O's 1s electron, in the dipole approximation, as the mean of three polarisations. The cell is made self-consistent, without spin, with a whole 1s electron or half of one taken from that O and from the cell, in the meta-GGA r²SCAN or LAK. With that density held, the empty levels are found at four special k-points. A line's energy is its level, plus the cost in total energy of the whole hole in the same functional, plus one constant for each method, which puts crystalline ZnO's highest peak at 537.6 eV, the median of seven published spectra, which span 1.1 eV. Lines are Gaussians, 1 eV wide at half height, and there are no vibrations or excitations of a second electron. Everything is for 528 to 548 eV. The edge is where the cross-section first reaches 0.25 Mb, the mean energy is weighted by it, and a peak is a maximum that stands out by 3% of the highest. An initial-state shift is the depth of r²SCAN's 1s level with no hole, less the mean in the perfect cell. For that, the levels of the half of the atoms that lie furthest from the defect are aligned with the perfect cell's. The O is the hydroxyl's, or at a vacancy the one within 4 Å whose level the vacancy changes most, up or down. It's compared with the O at the same site of the perfect film. A film's spectrum would be the mean over all its O. In, Ga and Zn count as bonded to O within 2.65, 2.35 and 2.5 Å, and to H within 2.45, 2.2 and 2.25, and H to O within 1.3.", "film's_making": "The film is modelled by 7 cubic, periodic and stoichiometric cells of 174 atoms, with no surface and no hydrogen of their own. A learned potential cooled each from a melt, at 10 K/ps from 1,900 to 700 K, at no pressure. 1 more of this film's cells was dropped for beginning to crystallise. r²SCAN relaxed the cells to zero pressure, though a cube keeps a shear stress of about 1 GPa, and aged them: it put a vacancy (neutral, and +2) or a proton at each O, or a hydride beside each metal atom, relaxed, undid that and relaxed again, and kept any form that was over 0.04 eV lower with no O–O or metal–metal bond. A wider search can still find lower ones. A sputtered or ALD film isn't made so, and its structure may differ.", "known_errors": "At three sites in r²SCAN with a whole hole, a 3×3×3 mesh in place of the four k-points changed the cross-section by 1% on average, and moved the edge and peaks by at most 0.1 eV, though a faint peak can come or go. No larger cell was tried, and no second code has repeated a spectrum.", "lab_check": "Six measured peaks of crystalline β-Ga₂O₃, In₂O₃ and Mg(OH)₂ were compared with our nearest ones. On the scale that we had fixed beforehand, from the highest peaks of ZnO and MgO, r²SCAN's with a whole hole were 1.0 eV off on average, or 30% of the peaks' spacing, which misses our bar of 15%. That matched different peaks of MgO, so after seeing the spectra we set the scale here on ZnO alone. On it the miss is 0.5 eV (15%) with a whole hole in either functional, which is no fresh test. Half a hole does as well on the oxides, but gives no separate first peak in the hydroxide. The heights weren't checked, and we found no measured spectrum of a film like these or of a defect.", "series": "O K edges: oxygen vacancies in amorphous In–Ga–Zn oxide (In:Ga:Zn = 4:1:1)", "cell": {"name": "cell 4, site 133", "atoms_with_no_defect": "In48 Ga12 Zn12 O102", "side_Å": 13.05, "film's_density_g/cm³": 6.37}, "charge": "0", "metals_about_the_vacant_site_in_the_perfect_film": "In3Zn", "atoms_within_4_Å_of_the_defect_or_described_below,_by_their_numbers_in_this_cell,_xyz_in_Å": "the vacant site: 0.00 0.00 0.00; Zn 65: -0.32 0.79 -1.70; In 9: 1.26 1.25 0.84; In 33: -1.51 0.16 1.52; In 16: 0.55 -1.83 -1.31; O 79: -1.32 -0.85 -1.95; O 91: 1.58 -0.15 -2.08; O 100: 0.60 2.51 -0.81; O 170: 1.78 -2.25 0.44; O 155: 0.05 1.38 2.63; O 147: -0.43 -1.39 2.60; O 74: -2.01 2.08 1.01; O 93: -2.96 -0.86 0.39; O 154: -0.88 -3.09 -0.18; O 112: 2.50 0.06 2.27; In 43: 0.37 -3.21 1.77; In 45: -2.68 -2.33 -0.97; O 162: -0.48 1.95 -3.27; In 44: 3.58 -1.17 1.00; In 2: 1.73 2.42 -2.58", "about_this_form": ["In r²SCAN this form's highest filled level lies over the conduction edge or within 0.3 eV of it, so in a larger cell the band may take its electrons."], "O": "atom 100", "is": "the most changed O within 4 Å", "neighbours_(and_how_many_O_each_metal_has)": "In at 2.10 Å (6 O), In at 2.11 Å (5 O), Zn at 2.14 Å (4 O), In at 2.18 Å (4 O)", "from_the_defect_Å": 2.7, "in_the_perfect_film": "In at 2.06 Å (5 O), In at 2.07 Å (6 O), In at 2.12 Å (5 O), Zn at 2.48 Å (5 O)", "moved_from_there_Å": 0.15, "initial-state_shift_in_r²SCAN_eV": 0.6, "of_which_the_change_from_the_perfect_film_eV": 0.42, "absorption_in_the_perfect_film": {"cross-section_in_Mb_at_every_0.5_eV_from_528_eV": {"r²SCAN, whole hole": "0.00 0.00 0.00 0.00 0.01 0.03 0.11 0.29 0.61 0.93 1.04 0.94 0.79 0.61 0.51 0.50 0.49 0.49 0.58 0.73 0.76 0.68 0.61 0.60 0.65 0.64 0.54 0.45 0.41 0.40 0.40 0.38 0.35 0.34 0.33 0.30 0.28 0.30 0.30 0.29 0.30", "r²SCAN, half a hole": "0.00 0.00 0.00 0.01 0.03 0.07 0.17 0.35 0.63 0.90 1.02 1.10 0.98 0.71 0.61 0.59 0.55 0.59 0.73 0.85 0.86 0.77 0.72 0.78 0.83 0.77 0.66 0.58 0.52 0.51 0.50 0.45 0.42 0.41 0.37 0.34 0.34 0.34 0.32 0.32 0.35", "LAK, whole hole": "0.00 0.00 0.00 0.00 0.01 0.04 0.13 0.34 0.66 0.90 0.96 0.87 0.76 0.60 0.50 0.49 0.47 0.47 0.55 0.70 0.76 0.69 0.60 0.57 0.60 0.60 0.51 0.42 0.39 0.38 0.39 0.38 0.35 0.34 0.34 0.31 0.29 0.30 0.29 0.28 0.30"}, "peaks_in_eV_(and_Mb)": {"r²SCAN, whole hole": "532.9 (1.04), 537.8 (0.77), 540.2 (0.66)", "r²SCAN, half a hole": "533.5 (1.10), 537.8 (0.87), 540.0 (0.83)", "LAK, whole hole": "532.9 (0.96), 537.9 (0.76), 540.2 (0.62)"}, "edge_eV": {"r²SCAN, whole hole": 531.41, "r²SCAN, half a hole": 531.26, "LAK, whole hole": 531.33}, "mean_energy_eV": {"r²SCAN, whole hole": 538.24, "r²SCAN, half a hole": 538.34, "LAK, whole hole": 538.24}}, "absorption_with_the_defect": {"cross-section_in_Mb_at_every_0.5_eV_from_528_eV": {"r²SCAN, whole hole": "0.00 0.00 0.00 0.00 0.02 0.16 0.44 0.63 0.73 0.77 0.78 0.77 0.70 0.59 0.56 0.57 0.52 0.50 0.55 0.64 0.69 0.63 0.55 0.56 0.60 0.60 0.54 0.46 0.42 0.41 0.45 0.48 0.44 0.40 0.36 0.34 0.34 0.34 0.34 0.32 0.31", "r²SCAN, half a hole": "0.00 0.00 0.00 0.02 0.12 0.29 0.48 0.70 0.84 0.88 0.90 0.93 0.81 0.71 0.71 0.65 0.58 0.60 0.69 0.77 0.78 0.70 0.65 0.70 0.76 0.71 0.61 0.55 0.51 0.53 0.58 0.55 0.49 0.44 0.40 0.39 0.39 0.40 0.38 0.36 0.36", "LAK, whole hole": "0.00 0.00 0.00 0.00 0.04 0.22 0.49 0.62 0.69 0.72 0.74 0.73 0.67 0.57 0.55 0.54 0.50 0.48 0.53 0.62 0.67 0.62 0.54 0.54 0.57 0.57 0.50 0.44 0.40 0.40 0.44 0.47 0.43 0.39 0.35 0.34 0.33 0.34 0.34 0.32 0.31"}, "peaks_in_eV_(and_Mb)": {"r²SCAN, whole hole": "533.0 (0.78), 537.9 (0.69), 540.2 (0.61), 543.4 (0.48)", "r²SCAN, half a hole": "533.4 (0.93), 537.8 (0.79), 540.0 (0.76), 543.0 (0.58)", "LAK, whole hole": "533.0 (0.74), 538.0 (0.67), 540.2 (0.58), 543.4 (0.47)"}, "edge_eV": {"r²SCAN, whole hole": 530.68, "r²SCAN, half a hole": 530.38, "LAK, whole hole": 530.55}, "mean_energy_eV": {"r²SCAN, whole hole": 538.25, "r²SCAN, half a hole": 538.18, "LAK, whole hole": 538.23}}, "change_from_the_perfect_film_eV": {"edge": {"r²SCAN, whole hole": -0.73, "r²SCAN, half a hole": -0.87, "LAK, whole hole": -0.78}, "mean energy": {"r²SCAN, whole hole": 0.01, "r²SCAN, half a hole": -0.16, "LAK, whole hole": -0.01}}, "run_times": ["r²SCAN ground state, with core levels and field gradients, in VASP, 2 runs (173 to 174 atoms): 749 to 810 s each on 16 vCPUs (AMD EPYC, Intel Xeon).", "r²SCAN single point with a core hole, and its absorption at that density, in VASP, 2 runs (173 to 174 atoms): 2,632 to 2,887 s each on 16 vCPUs (AMD EPYC, Intel Xeon).", "r²SCAN single point with half a core hole, and its absorption at that density, in VASP, 2 runs (173 to 174 atoms): 1,892 to 1,965 s each on 16 vCPUs (AMD EPYC, Intel Xeon).", "LAK single point with a core hole, and its absorption at that density, in VASP, 2 runs (173 to 174 atoms): 1,526 to 1,980 s each on 16 vCPUs (AMD EPYC, Intel Xeon).", "LAK ground state, with core levels and field gradients, in VASP, 2 runs (173 to 174 atoms): 555 to 736 s each on 16 vCPUs (Intel Xeon)."]}